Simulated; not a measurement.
{"formula": "YCo6Ge6", "space_group": "Immm", "property": "magnetic ground state among collinear orders", "method": {"name": "r²SCAN", "program": "dft", "known_error": "On metals of V to Ni other than oxides and halides in our tests, it told rightly whether a magnet has a net moment or is an antiferromagnet in 82 of 96, made strong magnets' net moments 14% too large on average, and gave moments to 13 of 22 that have no magnetic order. Its competing phases and elements may have used any of our builds. Put on one zero, their energies agreed within 0.13 meV per atom in nine of ten, but about one magnetic run in fifty ended in another state."}, "notes": ["The moments are spins alone, and a site's is that within a sphere whose radius is about 0.4 of its atom's shortest bond.", "A label such as Co1 counts that element's sites, in the structure's order.", "r²SCAN puts the magnetic metals Cr, Fe and Co too low in energy beside many of their compounds, so one that has been made can seem unstable, most of all where that element is among its competing phases.", "Plain r²SCAN's moments in the antiferromagnetic metals that we tested were about right where the measured ones are large, but 1 to 2 μB too high where those are about 2 μB or less. Plain r²SCAN also gives moments, small or large, to many metals that have no magnetic order."], "caution": "Some of these results are doubtful; see the notes after them.", "values": {"magnetic_order": "antiferromagnetic", "kind_of_order_is_decided_in_this_method": true, "net_moment_μB_per_formula_unit": 0.0, "site_moments_μB": {"Co1": [0.89, -0.89], "Co2": [0.64, -0.64]}, "list_of_orders": [{"order": "the ground state's order (spins opposed in all of the Co1–Co2 pairs at 2.54 Å, none of the Co2–Co2 pairs at 2.55 Å and none at 4.40 Å)", "energy_meV_per_magnetic_atom": -29}, {"order": "spins opposed in half of the Co1–Co2 pairs at 2.54 Å, all of the Co2–Co2 pairs at 2.55 Å and all at 4.40 Å", "energy_meV_per_magnetic_atom": -26}, {"order": "spins opposed in all of the Co2–Co2 pairs at 2.55 Å and all at 4.40 Å (0.9 μB on only 2/3 of the Co)", "energy_meV_per_magnetic_atom": -23}, {"order": "parallel spins (1.2 μB on Co)", "energy_meV_per_magnetic_atom": 0}]}, "structure": {"cell": {"a": 5.083, "b": 7.8, "c": 8.752}, "sites": [["Y", "2a", 0, 0, 0], ["Co", "4h", 0, 0.247, 0.5], ["Co", "8k", 0.25, 0.25, 0.25], ["Ge", "4g", 0, 0.3456, 0], ["Ge", "4i", 0, 0, 0.3365], ["Ge", "4j", 0.5, 0, 0.1696]], "relaxed_in": "r²SCAN", "starting_structure": "a calculated one from the Alexandria database"}, "ground_state": {"method": "r²SCAN", "program": "dft", "energy_above_hull_meV_per_atom": 78}, "notes_on_the_results": {"notes": ["By their coarse meshes of k-points, the list's energies can be several meV off.", "Spins are opposed in all of the Co1–Co2 pairs at 2.53 Å and in none of the Co2–Co2 pairs at 2.54 Å. The spins form alternating (012) layers, 1.9 Å apart.", "This is the lowest state found from 19 collinear starts. The list's distances and energies, per Co, are from rougher runs with fewer k-points, on the structure relaxed from parallel spins. With the two compared states relaxed and with the full k-points, this state lies 36 meV per Co below parallel spins. The list leaves out further states, from −23 up."]}}